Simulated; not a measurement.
{"formula": "Sc4IrAg3", "space_group": "P4/mmm", "property": "Mössbauer parameters", "of": {"nucleus": "193Ir"}, "method": {"name": "r²SCAN", "program": "dft", "known_error": "These runs use's own PAW data, which differ from the ground state's."}, "notes": ["Spin–orbit coupling is left out, which can move the gradients at and beside Ir. In our tests it moved some heavy elements' by next to nothing, and Bi's in Bi₂Se₃ by over half."], "values": {"sites": {"Ir": {"isomer_shift_mm_per_s": 1.54, "quadrupole_splitting_mm_per_s": -0.52, "Vzz_1e21_V_per_m2": -3.35, "asymmetry": 0, "Vzz_axis": "along c"}}}, "structure": {"cell": {"a": 3.309, "c": 13.901}, "sites": [["Sc", "2g", 0, 0, 0.1118], ["Sc", "2g", 0, 0, 0.3709], ["Ir", "1c", 0.5, 0.5, 0], ["Ag", "1d", 0.5, 0.5, 0.5], ["Ag", "2h", 0.5, 0.5, 0.2435]], "relaxed_in": "r²SCAN", "starting_structure": "a calculated one from the Alexandria database"}, "ground_state": {"method": "r²SCAN", "program": "dft", "energy_above_hull_meV_per_atom": 27, "magnetic_order": "none"}, "notes_on_the_results": {"notes": ["The parameters are for atoms at rest. Velocities are for the γ ray of 73 keV. The splitting has the sign of eQVzz, for the ground level's tabulated quadrupole moment Q of +751 mb (Stone, IAEA, INDC(NDS)-0833, 2021).", "At Ir, a coarser mesh of k-points changes the quadrupole splitting by 0.04 mm/s.", "By Löwdin's projections in the DFT code, Ir's d orbitals hold 8.15 electrons, and dxy + dx²−y² − (dxz + dyz)/2 − dz² is −0.04, with z along the axis of Vzz. These counts move charge from anions to cations, so they compare only between sites with like neighbours, and to about 0.03 electron. A positive imbalance makes Vzz more positive, but uneven p orbitals, which aren't counted, often outweigh it.", "The isomer shift is against Ir metal, from the density at the nucleus by a straight line that is fitted to the measured shifts of 7 sites. So few sites make the known error itself unsure, and five of them are complex ions, which we calculated in salts of our own choice.", "The remaining notes are on the crystal's structure and ground state.", "Another structure of this formula, one built by analogy with a form of Sc₄Ag₃In, in space group R-3m, lies 21 meV per atom below the crystal."]}, "run_times": {"this_property": ["r²SCAN single point with electric field gradients (8 atoms, 2,592 k-points): 42 s on 4 vCPUs (Intel Xeon).", "r²SCAN single point with electric field gradients on a coarser k-mesh as a check (8 atoms, 1,176 k-points): 52 s on 4 vCPUs (Intel Xeon).", "r²SCAN single point (8 atoms, 576 k-points): 26 s on 4 vCPUs (Intel Xeon).", "Together these used 8.0 vCPU-minutes."]}}